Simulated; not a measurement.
{"formula": "Ag2PbMnBr8", "space_group": "P2/m", "property": "band gap", "method": {"name": "HSE06, without phonons or spin–orbit coupling", "program": "dft", "known_error": "In our tests HSE06 left no gap in two magnets that are measured to have one of about 1 eV or more."}, "notes": ["The calculation keeps the crystal's symmetry, so it could miss a gap that needs orbitals or charges to order, or atoms to pair.", "The remaining notes are on the crystal's structure and ground state.", "r²SCAN+U+rVV10 can choose the wrong magnetic order, or give one to a crystal that really has none."], "caution": "The crystal's structure or ground state is in some doubt; see the notes after the results.", "structure": {"cell": {"a": 6.767, "b": 7.913, "c": 7.03, "beta": 114.58}, "sites": [["Ag", "2i", 0, 0.2543, 0], ["Pb", "1c", 0, 0, 0.5], ["Mn", "1f", 0, 0.5, 0.5], ["Br", "2m", 0.2522, 0, 0.2335], ["Br", "2n", 0.2335, 0.5, 0.2589], ["Br", "4o", 0.2712, 0.2739, 0.7497]], "relaxed_in": "r²SCAN+U+rVV10 (U = 1.7 eV on Mn)", "starting_structure": "a calculated one from the Alexandria database"}, "values": {"band_gap_eV": 0.0, "sizes_of_the_largest_moments_within_atomic_spheres_μB": {"Mn": 4.51, "Ag": 0.23, "Br": 0.21}}, "ground_state": {"method": "r²SCAN+U+rVV10", "program": "dft", "energy_above_hull_meV_per_atom": 48, "band_gap_eV": 0.0, "band_gap_with_spin_orbit_eV": 0.0, "magnetic_order": "ferromagnetic"}, "notes_on_the_results": {"notes": ["It isn't counted as a half-metal in HSE06: the minority spin has a gap of 4.15 eV, but the Fermi level lies at or beyond its lower edge.", "The remaining notes are on the crystal's structure and ground state.", "The crystal's relaxation moved far from the starting structure.", "The crystal comes out as a metal with its U, which suits insulators: a U favours moments, and an order of charges or orbitals that would open a gap can be missed."]}, "run_times": {"this_property": ["HSE06 single point with band energies (12 atoms, 48 k-points, bands at 8 k-points, spin-polarised): 84 s on 16 vCPUs (Intel Xeon).", "HSE06 single point with band energies (12 atoms, 48 k-points, bands at 8 k-points, spin-polarised): 45 s on 32 vCPUs (Intel Xeon).", "PBEsol+U single point, 2 runs (12 atoms, 8 k-points, spin-polarised): 13 to 19 s each on 4 vCPUs (Intel Xeon).", "PBEsol+U search for the lowest filling of the orbitals (12 atoms, 8 k-points, spin-polarised, light settings): 15 s on 4 vCPUs (Intel Xeon).", "Together these used 50 vCPU-minutes."]}}